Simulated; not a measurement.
{"formula": "ScAgGa6", "space_group": "Cmmm", "property": "electric field gradients and quadrupole couplings", "method": {"name": "r²SCAN", "program": "dft", "known_error": "In our tests on 74 crystals, 83 quadrupole couplings of various elements lay typically 10% from the measured ones, and within 25% four times in five, though small ones can be far off."}, "notes": ["The gradients are for atoms at rest. Vzz is the tensor's principal value of largest size. A coupling is the size of eQVzz/h, for the isotope's tabulated quadrupole moment Q (Stone, IAEA, INDC(NDS)-0833, 2021). A site's number counts its element's sites in the structure's order."], "caution": "Some of these results are doubtful; see the notes after them.", "structure": {"cell": {"a": 6.495, "b": 9.793, "c": 4.477}, "sites": [["Sc", "2a", 0, 0, 0], ["Ag", "2b", 0.5, 0, 0], ["Ga", "4e", 0.25, 0.25, 0], ["Ga", "4h", 0.2943, 0, 0.5], ["Ga", "4j", 0, 0.201, 0.5]], "relaxed_in": "r²SCAN", "starting_structure": "a calculated one from the Alexandria database"}, "values": {"sites": {"Sc": {"Vzz_1e21_V_per_m2": 1.21, "asymmetry": 0.07, "isotope": "45Sc", "quadrupole_coupling_size_MHz": 6.45, "highest_NQR_line_MHz": 1.38}, "Ag": {"Vzz_1e21_V_per_m2": 8.46, "asymmetry": 0.14}, "Ga1": {"Vzz_1e21_V_per_m2": -6.85, "asymmetry": 0.78, "Vzz_axis": "towards a neighbouring Sc", "isotope": "69Ga", "quadrupole_coupling_size_MHz": 28.3, "highest_NQR_line_MHz": 15.5}, "Ga2": {"Vzz_1e21_V_per_m2": 9.16, "asymmetry": 0.16, "Vzz_axis": "along b", "isotope": "69Ga", "quadrupole_coupling_size_MHz": 37.9, "highest_NQR_line_MHz": 19.0}, "Ga3": {"Vzz_1e21_V_per_m2": -5.35, "asymmetry": 0.11, "Vzz_axis": "along c", "isotope": "69Ga", "quadrupole_coupling_size_MHz": 22.1, "highest_NQR_line_MHz": 11.1}}}, "ground_state": {"method": "r²SCAN", "program": "dft", "energy_above_hull_meV_per_atom": 127, "magnetic_order": "none"}, "notes_on_the_results": {"notes": ["By Löwdin's projections, Ga1's p orbital along the axis of Vzz holds 0.77 electrons, and the two across it 0.60 each on average; Ga2's p orbital along the axis of Vzz holds 0.55 electrons, and the two across it 0.80 each on average; Ga3's p orbital along the axis of Vzz holds 0.74 electrons, and the two across it 0.61 each on average. These counts move charge from anions to cations, so they compare only between sites with like neighbours, and to about 0.03 electron. In our tests such counts followed large changes of a gradient, but not always those of about 10%.", "At Sc and Ag, a coarser mesh of k-points may change the gradient by up to a quarter, or by 0.04 × 10²¹ V/m² where it is small."]}, "run_times": {"this_property": ["r²SCAN single point with electric field gradients, 2 runs (8 atoms): 17 s (2,808 k-points) and 26 s (1,408 k-points) on 16 vCPUs.", "r²SCAN single point (8 atoms, 648 k-points): 25 s on 4 vCPUs (AMD EPYC).", "Together these used 13 vCPU-minutes."]}}